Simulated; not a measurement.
{"formula": "Cs2CoPd2S4", "space_group": "Fmmm", "property": "altermagnetism and spin splitting", "method": {"name": "r²SCAN+rVV10", "program": "dft", "known_error": "Its classing of a given order agreed with a second analysis for all 137 antiferromagnets in our tests, so it is as sure as the calculated order and structure."}, "notes": ["These values belong to the calculated collinear order, which may well not be the real one, and another order would have others.", "The remaining notes are on the crystal's structure and ground state.", "r²SCAN's large moments can open a gap in a chalcogenide or pnictide of Fe, Co or Ni that is really a metal, as FeSe is, though a real gap may also be over twice as wide.", "r²SCAN+rVV10 can choose the wrong magnetic order, or give one to a crystal that really has none."], "caution": "The crystal's structure or ground state is in some doubt; see the notes after the results.", "values": {"is_altermagnet": false, "largest_spin_moment_within_a_sphere_μB": 1.07}, "structure": {"cell": {"a": 6.29, "b": 10.192, "c": 14.27}, "sites": [["Cs", "8i", 0, 0, 0.3366], ["Co", "4a", 0, 0, 0], ["Pd", "8e", 0.25, 0.25, 0], ["S", "16m", 0, 0.1607, 0.1052]], "relaxed_in": "r²SCAN+rVV10", "starting_structure": "a calculated one, made by putting other elements into a structure from the Materials Project or the Crystallography Open Database and relaxing it with the learned potential PET-OMat"}, "ground_state": {"method": "r²SCAN+rVV10", "program": "dft", "energy_above_hull_meV_per_atom": 19, "magnetic_order": "antiferromagnetic"}, "notes_on_the_results": {"notes": ["In the calculated order, spins are opposed in 3/4 of the Co–Co pairs at 5.99 Å and in half at 6.29 Å. The real crystal's pattern can be another.", "It isn't an altermagnet, since a translation takes one spin's atoms to the other's, which makes the two spins' bands the same at every k-point. None of the orders that were searched is one.", "The remaining notes are on the crystal's structure and ground state.", "In its magnetic order, a distortion strains the crystal by up to 1.1% and shifts atoms by up to 0.02 Å, which is averaged out in the structure that is given."]}}